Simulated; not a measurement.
{"formula": "C8H28Cu2N12O6S6", "space_group": "P-1", "property": "effective masses", "method": {"name": "r²SCAN+rVV10 without spin–orbit coupling or phonons, as the bare bands' conductivity masses, averaged over each edge's carriers at 300 K", "program": "The DFT code and BoltzTraP2 26.3.1"}, "notes": ["A carrier's mass is the harmonic mean over directions.", "The distance to the next band is the least at one k-point, among the states within 0.1 eV of the edge.", "A density-of-states mass gives the effective density of states at 300 K, and can lie under the conductivity mass where a band isn't parabolic.", "Values are capped at 50 mₑ. A heavier mass is only rough, and the interpolation's noise can make it far too light.", "Coordinates of k are in the reciprocal axes of the conventional cell.", "The remaining notes are on the crystal's structure and ground state.", "r²SCAN+rVV10 puts Cu's and Ag's filled d levels too high, so such a compound's gap is typically 0.6 to 1.1 eV too narrow, and can close."], "caution": "Some of these results are doubtful; see the notes after them.", "structure": {"cell": {"a": 5.714, "b": 9.5, "c": 11.888, "alpha": 96.48, "beta": 92.31, "gamma": 102.47}, "sites": [["Cu", "2i", 0.0129, 0.047, 0.402], ["C", "2i", 0.0374, 0.1077, 0.8606], ["C", "2i", 0.0941, 0.3379, 0.2864], ["C", "2i", 0.3007, 0.2686, 0.6288], ["C", "2i", 0.4152, 0.5478, 0.98], ["O", "2i", 0.3023, 0.604, 0.053], ["O", "2i", 0.4127, 0.138, 0.0898], ["O", "2i", 0.4075, 0.5616, 0.8749], ["N", "2i", 0.0256, 0.2066, 0.9477], ["N", "2i", 0.0541, 0.4181, 0.2058], ["N", "2i", 0.1488, 0.3502, 0.6036], ["N", "2i", 0.2039, 0.0307, 0.8669], ["N", "2i", 0.3187, 0.3399, 0.3208], ["N", "2i", 0.4404, 0.3041, 0.7238], ["H", "2i", 0.0309, 0.3146, 0.5347], ["H", "2i", 0.1094, 0.4245, 0.6634], ["H", "2i", 0.1039, 0.7344, 0.0517], ["H", "2i", 0.1173, 0.5895, 0.8265], ["H", "2i", 0.1295, 0.2082, 0.0194], ["H", "2i", 0.1901, 0.4781, 0.1667], ["H", "2i", 0.2135, 0.954, 0.8018], ["H", "2i", 0.3185, 0.0467, 0.9371], ["H", "2i", 0.3502, 0.2733, 0.3779], ["H", "2i", 0.3666, 0.0891, 0.1562], ["H", "2i", 0.4266, 0.3877, 0.7833], ["H", "2i", 0.456, 0.3859, 0.2765], ["H", "2i", 0.4473, 0.7607, 0.2572], ["H", "2i", 0.5096, 0.2337, 0.1176], ["S", "2i", 0.145, 0.7628, 0.6523], ["S", "2i", 0.1637, 0.9205, 0.2568], ["S", "2i", 0.328, 0.117, 0.5385]], "relaxed_in": "r²SCAN+rVV10", "starting_structure": "a calculated one from the Materials Cloud three-dimensional crystals database, as copied in the data set Massive Atomic Diversity"}, "values": {"electron_mass_mₑ": "over 50", "electron_masses_by_direction_mₑ": {"at 3° from a": 49, "at 8° from the normal to the ac plane": "over 50", "normal to the ab plane": "over 50"}, "electron_density_of_states_mass_mₑ": 15, "effective_density_of_conduction_states_at_300_K_per_cm3": 1.5e+21, "conduction_bottom_at": "zone-boundary point k = (0.5, −0.5, 0.5)", "distance_to_the_next_conduction_band_eV": 0.6, "hole_mass_mₑ": "over 50", "hole_masses_by_direction_mₑ": {"along a": 23, "at 11° from the normal to the ac plane": "over 50", "at 4° from the normal to the ab plane": "over 50"}, "hole_density_of_states_mass_mₑ": 14, "effective_density_of_valence_states_at_300_K_per_cm3": 1.3e+21, "valence_top_at": "zone-boundary point k = (0.5, −0.5, 0)", "distance_to_the_next_valence_band_eV": 0.25}, "ground_state": {"method": "r²SCAN+rVV10", "program": "dft", "energy_above_hull_meV_per_atom": 53, "magnetic_order": "none"}, "notes_on_the_results": {"notes": ["Electrons, whose edge lies at the zone-boundary point k = (0.5, −0.5, 0.5): 48.8 mₑ at 3° from a, 130 at 8° from the normal to the ac plane and 1000 normal to the ab plane, with a harmonic mean of 100. Their density-of-states mass, with all bands and valleys, is 15.1 mₑ. At the edge's own wavevector, the next band lies 0.67 eV higher. Among the states within 0.1 eV of the edge, that vertical distance falls to about 0.60 eV.", "The valence band comes within 0.02 eV of its top at the zone-boundary point k = (0.5, −0.5, 0.5) too.", "Holes, whose edge lies at the zone-boundary point k = (0.5, −0.5, 0): 23.0 mₑ along a, 250 at 11° from the normal to the ac plane and 780 at 4° from the normal to the ab plane, with a harmonic mean of 62. Their band comes within 0.02 eV of that edge at the zone-boundary point k = (0.5, −0.5, 0.5), where the gap counts as direct. Their density-of-states mass, with all bands and valleys, is 13.6 mₑ. At the edge's own wavevector, the next band lies 0.31 eV lower. Among the states within 0.1 eV of the edge, that vertical distance falls to about 0.25 eV.", "HSE06 puts the conduction bottom at zone-boundary point k = (0.5, −0.5, 0), so the electrons' masses may differ from these."], "on_the_method": {"known_error": "We have no test on crystals of molecules or on bands as narrow as its electrons' and holes', whose masses depend strongly on the functional, and whose real carriers often hop as small polarons."}}, "run_times": {"this_property": ["r²SCAN+rVV10 single point with band energies, 4 runs (62 atoms, 16 k-points): from 8 s (bands at 20 k-points) to 2.0 min (bands at 320 k-points) on 16 vCPUs, summing to 3.4 min.", "BoltzTraP2, band interpolation and Boltzmann transport (62 atoms, 4 bands, 52 irreducible k-points): 3 s on 4 vCPUs (AMD EPYC).", "Together these used 55 vCPU-minutes."]}}